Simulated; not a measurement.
{"formula": "Sr2Pt3AuSn4", "space_group": "P-4m2", "property": "optical response and colour of a metal", "method": {"name": "r²SCAN", "program": "dft", "known_error": "In our tests on 21 metals, its reflectance near 633 nm missed the measured one by 4 percentage points in the median, but by 19 to 28 in copper, TiN and AuAl₂, and in an earlier test by 38 in VN."}, "notes": ["The spectrum is that of independent particles, without local fields or spin–orbit coupling. The free electrons' damping isn't calculated, but taken as 0.1 eV. The transitions between bands are smeared by 0.1 eV, and their lifetimes, which would smooth peaks and dips, are left out.", "A reflectance is a flat surface's at normal incidence, and the colour is that of its mirror reflection in daylight. They and ε are means over polarisations. The film is free-standing and has that mean ε, and the sunlight is AM1.5G. The sphere is far smaller than the wavelength, and a value for a range is a mean over photon energy.", "The lowest plasmon is taken as the first energy at which ε₁ rises through zero with an ε₂ under 2, or under 5 if that zero is sharp. The strongest peak of energy loss can lie far higher. Over 8 eV ε₁ often grazes zero, so the plasmon can be many eV wide, and another zero could have counted. Its energy hasn't been tested against measurement."], "structure": {"cell": {"a": 4.706, "c": 10.65}, "sites": [["Sr", "2g", 0, 0.5, 0.2452], ["Pt", "1a", 0, 0, 0], ["Pt", "2g", 0, 0.5, 0.6231], ["Au", "1b", 0.5, 0.5, 0], ["Sn", "1c", 0.5, 0.5, 0.5], ["Sn", "1d", 0, 0, 0.5], ["Sn", "2g", 0, 0.5, 0.8715]], "relaxed_in": "r²SCAN", "starting_structure": "a calculated one from the Alexandria database"}, "values": {"unscreened_plasma_energy_of_free_electrons_eV": 4.67, "least_unscreened_plasma_energy_over_polarisations_eV": 3.26, "polarisation_of_plasmon_and_onset": "across c", "lowest_plasmon_eV": 11.83, "interband_onset_eV": null, "reflectance_percent": {"450 nm": 54, "550 nm": 65, "633 nm": 65, "650 nm": 65}, "permittivity_at_633_nm": {"ε1": -9.9, "ε2": 17}, "interband_ε2": {"0.5 eV": 57, "0.75 eV": 47, "1 eV": 32, "1.25 eV": 23, "1.5 eV": 20, "2 eV": 15, "3 eV": 5.2, "5 eV": 7.0}, "plasmonic_quality_−ε1/ε2_at_633_nm": 0.6, "colour_CIELAB": {"L*": 84, "a*": -3, "b*": 10, "C*": 10}, "sunlight_absorbed_by_an_opaque_piece_percent": 35, "daylight_through_a_10_nm_film_percent": 32, "width_of_hyperbolic_range_eV": 0.0, "absorption_of_a_small_sphere_in_water_um2_per_um3": {"400 to 700 nm": 30, "700 to 1350 nm": 5.6}, "mean_interband_ε2_from_800_to_2500_nm": 34}, "ground_state": {"method": "r²SCAN", "program": "dft", "energy_above_hull_meV_per_atom": 13, "magnetic_order": "none"}, "notes_on_the_results": {"notes": ["The free electrons' plasma energy is 4.67 eV (5.2 across c and 3.3 along c). The plasmon is given for light polarised across c, where the crystal conducts best. That polarisation's ε₁ first rises through zero at 3.57 eV, but with an ε₂ of 5.2 that is too damped to count as a plasmon. The lowest zero that is sharp, or has little loss, is the plasmon at 11.83 eV. By axis, the lowest plasmons are: none under 8 eV (a zero at 3.57 eV is too damped) across c and 3.01 eV along c.", "Up to 8 eV, the mean ε₂ of the transitions between bands has a local peak of 7.3 at 4.7 eV. For light polarised across c, the ε₂ of the transitions between bands is already over 1 at 0.3 eV, the lowest energy that is looked at, so no onset is given. A clear window, in which it stays under 1 just above the plasmon, is looked for only where the plasmon lies under 5 eV.", "At 633 nm, depending on the polarisation, it reflects 64% across c and 69% along c, a contrast of 5 points.", "Between 0.5 and 5 eV, a small sphere of it in water absorbs with its most prominent peak at 3.25 eV, where its cross-section for each volume is 51 μm² per μm³ and ε is −2.2 + 5.2i for the polarisation that absorbs most. The sphere's plasmon needs ε₁ near −3.5 and a small ε₂.", "From 3.01 eV to 3.57 eV, ε₁ is negative for one polarisation and positive for another, and that is the widest of several such stretches. But to count as hyperbolic it has to be larger in size than ε₂ in both, and no such range is 0.05 eV wide. Within that stretch it comes nearest at 3.18 eV, where ε is −2.7 + 5.4i across c and 1.9 + 3.7i along c."]}, "run_times": {"this_property": ["r²SCAN single point with independent-particle optics (10 atoms, 256 k-points, 128-point k-mesh for the optics, 170 bands, k·p interpolation between the k-points): 2.8 min on 4 vCPUs (AMD EPYC)."]}}